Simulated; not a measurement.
{"formula": "GeS", "space_group": "P4/nmm", "property": "Seebeck coefficient against doping and temperature", "of": {"carriers": "electrons"}, "method": {"name": "Boltzmann equation at a constant relaxation time, on r²SCAN's bands with spin–orbit coupling and without rVV10", "program": "The DFT code and BoltzTraP2 26.3.1", "known_error": "In our tests on 18 doped crystals with gaps under 1 eV in r²SCAN, it missed 76 measured coefficients by 24 μV/K in the median, and nine in ten by under 100."}, "notes": ["BoltzTraP2 interpolated the bands from 758 k-points that symmetry leaves distinct, and misses further points near the edges by about 2 meV.", "Each mass is that of one parabolic band with as many electrons and the same conductivity or Seebeck coefficient. Those are of the electrons alone, and count the undoped crystal's own among them.", "The values without an axis are for grains of all orientations side by side.", "While one sign of carrier conducts, the coefficient depends on how the relaxation time changes with energy, and not on its length. The second set of values has scattering in proportion to the density of states, which in doped crystals missed measurements by more, nearly always falling short, and sometimes had the wrong sign.", "Doping only moves the Fermi level in the static crystal's bands, which is crude at 10²¹ per cm³. Phonon drag and polarons are left out, and whether the crystal can be so doped or so heated isn't calculated."], "caution": "Some of these results are doubtful; see the notes after them.", "values": {"net_doping_per_cm3": [1e+18, 1e+19, 1e+20, 1e+21], "seebeck_coefficient_microvolt_per_K": {"300 K": [-501, -312, -184, -83], "600 K": [-680, -484, -299, -136], "900 K": [-289, -542, -358, -177]}, "seebeck_coefficient_with_scattering_by_density_of_states_microvolt_per_K": {"300 K": [-392, -200, -43, -50], "600 K": [-530, -335, -156, -75], "900 K": [116, -397, -239, -110]}, "seebeck_coefficient_by_axis_microvolt_per_K": {"a": {"300 K": [-487, -298, -164, -74], "600 K": [-659, -464, -280, -128], "900 K": [-203, -528, -348, -174]}, "c": {"300 K": [-647, -458, -293, -103], "600 K": [-753, -555, -356, -152], "900 K": [-591, -580, -384, -183]}}, "conductivity_over_relaxation_time_1e18_per_ohm_m_s": {"300 K": [0.13, 1.3, 11, 85], "600 K": [0.096, 0.95, 9.2, 79], "900 K": [0.16, 0.83, 8.1, 74]}, "conductivity_over_relaxation_time_by_axis_1e18_per_ohm_m_s": {"a": {"300 K": [0.18, 1.7, 14, 88], "600 K": [0.11, 1.1, 10, 80], "900 K": [0.18, 0.9, 8.6, 75]}, "c": {"300 K": [0.034, 0.35, 5.0, 81], "600 K": [0.064, 0.64, 6.8, 76], "900 K": [0.1, 0.7, 7.0, 72]}}, "undoped_seebeck_coefficient_microvolt_per_K": {"600 K": 208, "900 K": 135}, "undoped_seebeck_coefficient_with_scattering_by_density_of_states_microvolt_per_K": {"600 K": 540, "900 K": 372}, "undoped_seebeck_coefficient_by_axis_microvolt_per_K": {"a": {"600 K": 295, "900 K": 217}, "c": {"600 K": -440, "900 K": -315}}, "undoped_conductivity_over_relaxation_time_1e18_per_ohm_m_s": {"600 K": 0.0042, "900 K": 0.15}, "undoped_conductivity_over_relaxation_time_by_axis_1e18_per_ohm_m_s": {"a": {"600 K": 0.0055, "900 K": 0.19}, "c": {"600 K": 0.0015, "900 K": 0.068}}, "undoped_carriers_of_each_sign_per_cm3": {"600 K": 1.6e+16, "900 K": 6.7e+17}, "fermi_level_above_the_conduction_band_bottom_eV": {"300 K": [-0.08, -0.01, 0.07, 0.18], "600 K": [-0.24, -0.12, 0.0, 0.16], "900 K": [-0.42, -0.26, -0.08, 0.13]}, "conductivity_mass_in_electron_masses": {"300 K": [0.22, 0.22, 0.26, 0.33], "600 K": [0.29, 0.3, 0.31, 0.36], "900 K": [0.34, 0.34, 0.35, 0.38]}, "seebeck_mass_in_electron_masses": {"300 K": [1.1, 1.1, 1.8, 2.9], "600 K": [2.1, 2.2, 2.3, 2.7], "900 K": [2.5, 2.5, 2.5, 2.6]}, "highest_power_factor_over_relaxation_time_1e10_W_per_m_K2_s": {"300 K": 68, "600 K": 150, "900 K": 230}, "doping_at_that_power_factor_per_cm3": {"300 K": 6e+20, "600 K": 8e+20, "900 K": 1e+21}, "seebeck_coefficient_at_that_power_factor_microvolt_per_K": {"300 K": -115, "600 K": -152, "900 K": -177}, "gap_of_these_bands_eV": 0.86}, "structure": {"origin_choice": 2, "cell": {"a": 3.836, "c": 5.617}, "sites": [["Ge", "2c", 0.25, 0.25, 0.2139], ["S", "2c", 0.25, 0.25, 0.7858]], "relaxed_in": "r²SCAN+rVV10", "starting_structure": "a guess, made by putting other elements into another crystal's structure, and relaxing or resizing it with learned potentials"}, "ground_state": {"method": "r²SCAN+rVV10", "program": "dft", "energy_above_hull_meV_per_atom": 110, "magnetic_order": "none"}, "notes_on_the_results": {"notes": ["The undoped crystal's own electrons and holes change the coefficient by 10 μV/K or more up to 10¹⁹ per cm³ at 900 K, and the second set's often at heavier doping and lower temperature too. Those values hang on the gap, and on giving electrons and holes the same relaxation time. r²SCAN usually makes a gap too narrow. HSE06 gives these bands a gap of 1.13 eV.", "The bands have a gap of 0.86 eV, against a gap of 0.88 eV without spin–orbit coupling.", "Within 0.3 eV of their bottom, the conduction bands have minima at a point near k = (0.42, 0, 0.5) (4 valleys), at a point near k = (0.26, 0.01, 0.5) (4 valleys, 0.10 eV higher) and at a point near k = (0.5, 0.05, 0.5) (4 valleys, 0.13 eV higher). Here k is in the reciprocal axes of the conventional cell. Valleys with a barrier of under 15 meV between them count as one.", "The undoped values hang on the gap, and the coefficient above all on the assumption that electrons and holes have the same relaxation time. At 600 K they hold only for a perfect crystal, since a real one's defects can outnumber so few carriers. At 300 K the gap is too wide for the sums to give them.", "The highest power factor is sought among the dopings of 10¹⁷ to 10²¹ per cm³ that give the coefficient the carriers' own sign, and leave the Fermi level within 0.5 eV of the gap. At 900 K it is still rising at one of those limits.", "The remaining notes are on the crystal's structure and ground state.", "Another structure of this formula, a measured one (COD 2107064) in space group Pnma, lies 90 meV per atom below the crystal.", "At its size, the gap in r²SCAN+rVV10 is typically 20 to 40% too narrow, by our tests, and can be under half the real one."]}, "run_times": {"this_property": ["r²SCAN single point, 2 runs (4 atoms): 4 s (100 k-points) and 6 s (490 k-points) on 4 vCPUs (AMD EPYC).", "r²SCAN single point with band energies, 4 runs (4 atoms, 256 k-points): from 5 s (bands at 23 k-points) to 7 s (bands at 158 k-points) on 4 vCPUs (AMD EPYC), summing to 22 s.", "r²SCAN+SOC single point with band energies (4 atoms, 216 k-points, bands at 60 k-points): 12 s on 4 vCPUs (AMD EPYC).", "r²SCAN+SOC single point with band energies, 3 runs (4 atoms, 216 k-points): from 8 s to 9 s (both of those: bands at 257 k-points) on 16 vCPUs (AMD EPYC), summing to 26 s.", "BoltzTraP2, band interpolation and Boltzmann transport (4 atoms, 8 bands, 758 irreducible k-points): 37 s on 4 vCPUs (AMD EPYC).", "BoltzTraP2, band interpolation and search for valleys (4 atoms, 8 bands, 758 irreducible k-points): 40 s on 4 vCPUs (AMD EPYC).", "Together these used 15 vCPU-minutes."]}}